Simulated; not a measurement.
{"property": "hyperfine couplings of a paramagnetic defect, as ESR and ENDOR would see them", "host": "α-quartz SiO₂", "formula": "SiO2", "defect": "Ga on a site of Si next to S on a site of O", "symbol": "Ga_Si–S_O", "charge": 0, "spin_S": "1/2", "method": "Every coupling is calculated by DFT, and not measured, in the plane-wave PAW program VASP 6.6.1 (a patched build), with the tensors as in Szász, Hornos, Marsman and Gali (Phys. Rev. B 88, 075202). Each is under its method's name: the screened hybrid HSE06; DD-PBE0, an unscreened hybrid with a share of 1/ε∞ = 0.417 of exact exchange (with ε∞ from r²SCAN in our DFT code); the meta-GGA r²SCAN; or the GGA PBEsol. With less exact exchange a trapped carrier tends to spread further. The cell has 144 sites, on r²SCAN's lattice from our DFT code, with the Γ point alone, a cutoff of 405 eV and the PAW files Ga_d_GW, O, S_GW and Si_GW. The starting structure and the spin came from an earlier search over sites, shapes and spins, in r²SCAN and HSE06 in our DFT code. HSE06 relaxed it at that spin, aiming at forces under 0.05 eV/Å. Each method was then made self-consistent at that one structure and spin, from HSE06's orbitals. The contact term includes VASP's perturbative term for the core's polarisation at O, which VASP finds with a GGA's potential in every method. It leaves out the frozen core's polarisation at Ga, S and Si. The calculation is scalar-relativistic, with no spin–orbit coupling, and so has no g shift and no orbital term. It has no vibrations either. Nuclear spins, moments and abundances are from EasySpin's table, after Stone (IAEA INDC(NDS)-0658 and 0650).", "lab_check": "For nuclei other than transition-metal guests' own, the method passed its check against 73 measured couplings of 45 centres: HSE06's median error in a coupling's size was 7%, with 65 within 30%. DD-PBE0's was 7%, r²SCAN's 10% and PBEsol's 19%. HSE06's median error in 16 measured quadrupole couplings' sizes was 8%, and 58 of 71 centres had the point group of their source's model. Signs weren't checked, and many of the measured values were read from abstracts or from others' tables. Another 8 measured centres have no finished calculation.", "known_error": "In tests in HSE06 on a few centres, the largest coupling of the atom with the most spin changed by up to 7% in a cell twice as large (5 centres, in SiC, AlN, Si₃N₄ and HfO₂), by up to 3% with a higher cutoff and finer grids (9 centres), and by under 1% when relaxed further (10). In the first two of those tests, weaker couplings changed by up to 11% and 6%. All of those were at the Γ point. For five more centres in smaller cells of InGaZnO₄, In₂O₃ and ZnO, three of them at a mean-value point, the higher cutoff and finer grids changed none by over 4%. In narrower gaps the spin reaches further, and the errors are larger: for Se⁺ in Si, in PBEsol, 512 sites on a mesh changed the nearest Si's coupling by about 20%, and a weaker one by over a factor of two. Each PAW file was tested on a few small radicals or free ions, against all-electron X2C in PySCF in the same functional, with the coupling's operator by our own code. Each isotope below has VASP's error in a for the worst test with s-like spin, and for the worst with pure p or d spin, whose a comes from polarisation alone, where there was such a test. Those errors are percentages of the all-electron HSE06 value, and a positive one lies on the side away from zero. With p or d spin, much of r²SCAN's and PBEsol's difference from HSE06 in a is this error in the core's treatment, so b and the atoms' spins compare the functionals more fairly. The field gradients weren't tested in that way. Quadrupole couplings of B, Zn, Ga, Ge and In may be somewhat off. Searching 61 defects again, with three times the random moves, found a lower state at 7 of their 183 stable charges (4%).", "definitions": "Couplings are for H = S·A·I, with the state's whole spin S, and include the sign of the isotope's magnetic moment. The isotropic part a is the contact term. The axial part b is half of the dipolar principal value of largest size, so an axial tensor has a + 2b along its axis and a − b across it. At g = 2, 28.0 MHz splits a line by 1 mT. Vzz is the electric field gradient's principal value of largest size, and η is |Vxx − Vyy|/|Vzz|. In the methods other than HSE06, b and Vzz are from the principal values whose axes lie nearest to HSE06's. An atom's spin is the net spin, in electrons, of all the space that is nearer to it than to any other atom, so a vacancy's is shared among its neighbours. The parts by angular momentum are those within its PAW sphere, which misses much of a diffuse orbital and can take in some of a neighbour's. Places are in Å from the defect's middle. They and the axes are in the Cartesian frame of the primitive cell below. A small v is a vacancy.", "structure_in_HSE06": {"in_words": "One S lies 0.61 Å from a 2-fold site of O, with 1 Si at 2.12 Å and 1 Ga at 2.34 Å. One Ga lies 0.47 Å from a 4-fold site of Si, with 3 O at 1.76 to 1.79 Å and 1 S at 2.34 Å. Those two atoms are 2.34 Å apart.", "atoms_as_element_x_y_z_spin": ["S -0.29 -0.84 -0.76 0.84", "Ga 0.29 0.84 0.76 -0.01", "O 2.01 0.86 1.15 0.00", "O -0.33 2.23 -0.14 0.01", "O -0.73 0.00 1.97 0.05", "Si 1.36 -2.03 -1.34 0.01"]}, "spin_on_all_atoms_by_element": {"HSE06": {"Ga": -0.01, "O": 0.16, "S": 0.84, "Si": 0.01}, "DD-PBE0": {"Ga": -0.01, "O": 0.12, "S": 0.88, "Si": 0.01}, "r²SCAN": {"Ga": -0.01, "O": 0.2, "S": 0.8, "Si": 0.0}, "PBEsol": {"Ga": -0.01, "O": 0.26, "S": 0.74, "Si": 0.01}}, "isotopes": {"³³S": {"I": "3/2", "γ/2π_MHz/T": 3.272, "Q_barn": -0.0678, "natural_abundance_percent": 0.76, "tests_on_radicals": {"with s-like spin": {"all_electron_a_in_HSE06_MHz": 230, "VASP's_error_percent": {"HSE06": 1, "r²SCAN": -3, "PBEsol": 3}}, "with pure p spin": {"all_electron_a_in_HSE06_MHz": 34.3, "VASP's_error_percent": {"HSE06": -1, "r²SCAN": -18, "PBEsol": 18}}, "VASP's_error_in_b_in_HSE06_percent": 0}}, "⁶⁹Ga": {"I": "3/2", "γ/2π_MHz/T": 10.248, "Q_barn": 0.171, "natural_abundance_percent": 60.108, "tests_on_radicals": {"with s-like spin": {"all_electron_a_in_HSE06_MHz": 1783, "VASP's_error_percent": {"HSE06": -1, "r²SCAN": -3, "PBEsol": 0}}, "with pure p spin": {"all_electron_a_in_HSE06_MHz": -310, "VASP's_error_percent": {"HSE06": 22, "r²SCAN": 31, "PBEsol": 5}}, "VASP's_error_in_b_in_HSE06_percent": -2}}, "¹⁷O": {"I": "5/2", "γ/2π_MHz/T": -5.774, "Q_barn": -0.0256, "natural_abundance_percent": 0.038, "tests_on_radicals": {"with s-like spin": {"all_electron_a_in_HSE06_MHz": -275, "VASP's_error_percent": {"HSE06": 3, "r²SCAN": 15, "PBEsol": 6}}, "with pure p spin": {"all_electron_a_in_HSE06_MHz": -58.8, "VASP's_error_percent": {"HSE06": 5, "r²SCAN": 69, "PBEsol": 19}}, "VASP's_error_in_b_in_HSE06_percent": 2}}, "²⁹Si": {"I": "1/2", "γ/2π_MHz/T": -8.465, "natural_abundance_percent": 4.6832, "tests_on_radicals": {"with s-like spin": {"all_electron_a_in_HSE06_MHz": -416, "VASP's_error_percent": {"HSE06": 1, "r²SCAN": -5, "PBEsol": 2}}, "with pure p spin": {"all_electron_a_in_HSE06_MHz": -145, "VASP's_error_percent": {"HSE06": 3, "r²SCAN": -15, "PBEsol": 8}}, "VASP's_error_in_b_in_HSE06_percent": -1}}}, "about_the_shells": "No symmetry was imposed on the runs. The approximate point group has those of the crystal's operations that keep the nearby atoms within 0.07 Å (0.2 Å in a flexible network, if its bonds match), and the main spins and their couplings within 15%, in HSE06 or on a mesh if one was run. Spins and tensors are averaged over it, since the supercell and its k-point often have less symmetry than the defect. Where they split like nuclei by more than that, the group found is too low. A shell is the nuclei of one element that lie about as far from the defect's middle and whose principal values match within about 5% of the largest, by symmetry or by chance. Its values are their mean, and its place, neighbours and axis are those of one of them. Only the defect's own atoms, those with the most spin and the most strongly coupled are given, and none that lies nearly as close to the defect's image in the next cell. The values are for one frozen structure, whose spin can be gathered on fewer atoms than ESR finds. A real centre that hops or tunnels between like distortions shows their average, and one on another of the host's sites may differ.", "approximate_point_group": "C1", "shells": [{"nucleus": "³³S", "count": 1, "role": "the defect's own and the one with the most spin in HSE06", "place_Å": "-0.29 -0.84 -0.76", "neighbours": "1 Si at 2.12 Å and 1 Ga at 2.34 Å", "spin_on_each_atom": {"HSE06": 0.843, "DD-PBE0": 0.875, "r²SCAN": 0.804, "PBEsol": 0.736}, "spin_in_its_sphere_in_HSE06": {"s": 0.017, "p": 0.514, "d": 0.001}, "isotropic_a_MHz": {"HSE06": 20.0, "DD-PBE0": 27.0, "r²SCAN": 50.9, "PBEsol": 18.3}, "axial_b_MHz": {"HSE06": 82.9, "DD-PBE0": 85.2, "r²SCAN": 78.5, "PBEsol": 72.9}, "principal_values_in_HSE06_MHz": [186, -63.6, -62.1], "axis_of_b_in_HSE06": "-0.16 -0.55 0.82", "quadrupole_coupling_eQVzz/h_MHz": {"HSE06": -37.0, "DD-PBE0": -38.7, "r²SCAN": -34.1, "PBEsol": -30.4}, "η_in_HSE06": 0.58}, {"nucleus": "⁶⁹Ga", "count": 1, "role": "the defect's own", "place_Å": "0.29 0.84 0.76", "from_the_nearest_atom_with_the_most_spin_Å": 2.34, "neighbours": "3 O at 1.76 to 1.79 Å and 1 S at 2.34 Å", "spin_on_each_atom": {"HSE06": -0.005, "DD-PBE0": -0.005, "r²SCAN": -0.008, "PBEsol": -0.005}, "spin_in_its_sphere_in_HSE06": {"s": -0.002, "p": -0.006}, "isotropic_a_MHz": {"HSE06": -40.6, "DD-PBE0": -40.1, "r²SCAN": -44.5, "PBEsol": -44.0}, "axial_b_MHz": {"HSE06": -1.92, "DD-PBE0": -2.03, "r²SCAN": -2.28, "PBEsol": -1.72}, "principal_values_in_HSE06_MHz": [-44.4, -39.0, -38.3], "axis_of_b_in_HSE06": "0.15 0.65 0.74", "quadrupole_coupling_eQVzz/h_MHz": {"HSE06": 55.5, "DD-PBE0": 57.5, "r²SCAN": 52.7, "PBEsol": 51.1}, "η_in_HSE06": 0.24}, {"nucleus": "¹⁷O", "count": 1, "place_Å": "-0.73 0.00 1.97", "from_the_nearest_atom_with_the_most_spin_Å": 2.89, "neighbours": "1 Si at 1.59 Å and 1 Ga at 1.79 Å", "spin_on_each_atom": {"HSE06": 0.046, "DD-PBE0": 0.033, "r²SCAN": 0.066, "PBEsol": 0.088}, "spin_in_its_sphere_in_HSE06": {"s": 0.002, "p": 0.039}, "isotropic_a_MHz": {"HSE06": -14.3, "DD-PBE0": -14.5, "r²SCAN": -18.1, "PBEsol": -12.4}, "core's_part_of_a_in_HSE06_MHz": 6.26, "axial_b_MHz": {"HSE06": -7.98, "DD-PBE0": -5.8, "r²SCAN": -11.3, "PBEsol": -14.0}, "principal_values_in_HSE06_MHz": [-30.2, -6.38, -6.17], "axis_of_b_in_HSE06": "-0.03 0.54 0.84", "quadrupole_coupling_eQVzz/h_MHz": {"HSE06": -4.63, "DD-PBE0": -4.76, "r²SCAN": -4.23, "PBEsol": -4.11}, "η_in_HSE06": 0.32}, {"nucleus": "²⁹Si", "count": 1, "place_Å": "1.36 -2.03 -1.34", "from_the_nearest_atom_with_the_most_spin_Å": 2.12, "neighbours": "3 O at 1.59 to 1.60 Å and 1 S at 2.12 Å", "spin_on_each_atom": {"HSE06": 0.006, "DD-PBE0": 0.006, "r²SCAN": 0.002, "PBEsol": 0.007}, "spin_in_its_sphere_in_HSE06": {"s": -0.003, "p": -0.005, "d": 0.001}, "isotropic_a_MHz": {"HSE06": 24.9, "DD-PBE0": 26.0, "r²SCAN": 26.2, "PBEsol": 22.1}, "axial_b_MHz": {"HSE06": 0.54, "DD-PBE0": 0.59, "r²SCAN": 0.65, "PBEsol": 0.44}, "principal_values_in_HSE06_MHz": [26.0, 24.6, 24.1], "axis_of_b_in_HSE06": "-0.43 0.70 0.57"}, {"nucleus": "¹⁷O", "count": 1, "place_Å": "-0.84 -0.04 -3.68", "from_the_nearest_atom_with_the_most_spin_Å": 3.08, "neighbours": "2 Si at 1.62 Å", "spin_on_each_atom": {"HSE06": 0.026, "DD-PBE0": 0.023, "r²SCAN": 0.03, "PBEsol": 0.034}, "spin_in_its_sphere_in_HSE06": {"s": 0.002, "p": 0.017}, "isotropic_a_MHz": {"HSE06": -12.1, "DD-PBE0": -12.2, "r²SCAN": -14.6, "PBEsol": -12.1}, "core's_part_of_a_in_HSE06_MHz": 2.61, "axial_b_MHz": {"HSE06": -3.59, "DD-PBE0": -3.09, "r²SCAN": -4.44, "PBEsol": -4.81}, "principal_values_in_HSE06_MHz": [-19.3, -8.57, -8.54], "axis_of_b_in_HSE06": "0.44 -0.22 0.87", "quadrupole_coupling_eQVzz/h_MHz": {"HSE06": -5.38, "DD-PBE0": -5.5, "r²SCAN": -5.12, "PBEsol": -5.04}, "η_in_HSE06": 0.27}, {"nucleus": "¹⁷O", "count": 1, "place_Å": "2.18 -1.22 -2.44", "from_the_nearest_atom_with_the_most_spin_Å": 3.02, "neighbours": "2 Si at 1.59 to 1.62 Å", "spin_on_each_atom": {"HSE06": 0.026, "DD-PBE0": 0.022, "r²SCAN": 0.031, "PBEsol": 0.036}, "spin_in_its_sphere_in_HSE06": {"s": 0.001, "p": 0.022}, "isotropic_a_MHz": {"HSE06": -2.71, "DD-PBE0": -3.59, "r²SCAN": -3.95, "PBEsol": -1.37}, "core's_part_of_a_in_HSE06_MHz": 3.71, "axial_b_MHz": {"HSE06": -4.72, "DD-PBE0": -4.09, "r²SCAN": -5.62, "PBEsol": -5.95}, "principal_values_in_HSE06_MHz": [-12.1, 2.04, 1.97], "axis_of_b_in_HSE06": "0.86 -0.43 -0.28", "quadrupole_coupling_eQVzz/h_MHz": {"HSE06": -5.34, "DD-PBE0": -5.47, "r²SCAN": -5.06, "PBEsol": -4.99}, "η_in_HSE06": 0.28}, {"nucleus": "¹⁷O", "count": 1, "place_Å": "-0.80 -3.57 1.11", "from_the_nearest_atom_with_the_most_spin_Å": 3.35, "neighbours": "2 Si at 1.62 Å", "spin_on_each_atom": {"HSE06": 0.012, "DD-PBE0": 0.011, "r²SCAN": 0.013, "PBEsol": 0.014}, "spin_in_its_sphere_in_HSE06": {"s": 0.001, "p": 0.006}, "isotropic_a_MHz": {"HSE06": -4.86, "DD-PBE0": -4.99, "r²SCAN": -5.79, "PBEsol": -4.44}, "core's_part_of_a_in_HSE06_MHz": 0.97, "axial_b_MHz": {"HSE06": -1.51, "DD-PBE0": -1.37, "r²SCAN": -1.78, "PBEsol": -1.77}, "principal_values_in_HSE06_MHz": [-7.87, -3.37, -3.34], "axis_of_b_in_HSE06": "0.32 0.82 -0.47", "quadrupole_coupling_eQVzz/h_MHz": {"HSE06": -5.33, "DD-PBE0": -5.42, "r²SCAN": -5.08, "PBEsol": -5.05}, "η_in_HSE06": 0.32}, {"nucleus": "¹⁷O", "count": 1, "place_Å": "-2.81 -2.50 -0.18", "from_the_nearest_atom_with_the_most_spin_Å": 3.07, "neighbours": "2 Si at 1.61 to 1.62 Å", "spin_on_each_atom": {"HSE06": 0.009, "DD-PBE0": 0.008, "r²SCAN": 0.011, "PBEsol": 0.013}, "spin_in_its_sphere_in_HSE06": {"p": 0.006}, "isotropic_a_MHz": {"HSE06": -3.65, "DD-PBE0": -3.76, "r²SCAN": -4.1, "PBEsol": -3.17}, "core's_part_of_a_in_HSE06_MHz": 1.03, "axial_b_MHz": {"HSE06": -1.57, "DD-PBE0": -1.37, "r²SCAN": -1.86, "PBEsol": -2.02}, "principal_values_in_HSE06_MHz": [-6.79, -2.09, -2.07], "axis_of_b_in_HSE06": "0.85 0.52 -0.09", "quadrupole_coupling_eQVzz/h_MHz": {"HSE06": -5.53, "DD-PBE0": -5.63, "r²SCAN": -5.28, "PBEsol": -5.23}, "η_in_HSE06": 0.15}], "agreement_between_methods": {"about": "Each is against HSE06. The overlap is 1 − Σ|s − s′|/Σ(|s| + |s′|) over all atoms, and is 1 where their spins are the same. The counts and the mean are over the shells above that have a principal value of 5 MHz or more in HSE06, and the mean is of the changes' sizes, in the principal value whose axis lies nearest to that of HSE06's largest.", "DD-PBE0": {"overlap_of_the_atoms'_spins": 0.97, "shells_with_the_same_sign_of_a": "8 of 8", "same_strongest_shell": true, "mean_change_in_the_largest_principal_value_percent": 5}, "r²SCAN": {"overlap_of_the_atoms'_spins": 0.95, "shells_with_the_same_sign_of_a": "8 of 8", "same_strongest_shell": true, "mean_change_in_the_largest_principal_value_percent": 18}, "PBEsol": {"overlap_of_the_atoms'_spins": 0.89, "shells_with_the_same_sign_of_a": "8 of 8", "same_strongest_shell": true, "mean_change_in_the_largest_principal_value_percent": 12}}, "host_crystal": {"space_group": "P3_221", "primitive_cell_Å": ["4.9192 0.0000 0.0000", "-2.4596 4.2602 0.0000", "0.0000 0.0000 5.4160"], "supercell_matrix": [[-2, 1, 0], [-2, -3, 0], [2, 1, 2]], "nearest_image_Å": 13}, "run_times": ["a rough start in PBEsol or PBEsol+U, an HSE06 relaxation, and the couplings in HSE06 and then in the three other methods, in VASP (144 atoms): 3,948 s on 16 vCPUs (AMD EPYC)."]}